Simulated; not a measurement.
{"formula": "Sr2Ag17", "space_group": "R-3m", "property": "optical response and colour of a metal", "method": {"name": "r²SCAN", "program": "dft", "known_error": "In our tests on 21 metals, its reflectance near 633 nm missed the measured one by 4 percentage points in the median, but by 19 to 28 in copper, TiN and AuAl₂, and in an earlier test by 38 in VN."}, "notes": ["The spectrum is that of independent particles, without local fields or spin–orbit coupling. The free electrons' damping isn't calculated, but taken as 0.1 eV. The transitions between bands are smeared by 0.1 eV, and their lifetimes, which would smooth peaks and dips, are left out.", "A reflectance is a flat surface's at normal incidence, and the colour is that of its mirror reflection in daylight. They and ε are means over polarisations. The film is free-standing and has that mean ε, and the sunlight is AM1.5G. The sphere is far smaller than the wavelength, and a value for a range is a mean over photon energy.", "r²SCAN puts the filled d bands of Ag too high, so any transitions from them begin too low, in a true metal by some tenths of an eV.", "The lowest plasmon is taken as the first energy at which ε₁ rises through zero with an ε₂ under 2, or under 5 if that zero is sharp. The strongest peak of energy loss can lie far higher."], "values": {"unscreened_plasma_energy_of_free_electrons_eV": 5.05, "least_unscreened_plasma_energy_over_polarisations_eV": 4.79, "polarisation_of_plasmon_and_onset": "along c", "lowest_plasmon_eV": 3.48, "interband_onset_eV": null, "width_of_clear_window_above_plasmon_eV": 0.0, "reflectance_percent": {"450 nm": 81, "550 nm": 87, "633 nm": 88, "650 nm": 89}, "permittivity_at_633_nm": {"ε1": -17, "ε2": 4.8}, "interband_ε2": {"0.5 eV": 114, "0.75 eV": 48, "1 eV": 39, "1.25 eV": 19, "1.5 eV": 9.9, "2 eV": 4.2, "3 eV": 1.3, "5 eV": 4.4}, "plasmonic_quality_−ε1/ε2_at_633_nm": 3.5, "colour_CIELAB": {"L*": 95, "a*": 0, "b*": 4, "C*": 4}, "sunlight_absorbed_by_an_opaque_piece_percent": 15, "daylight_through_a_10_nm_film_percent": 50, "width_of_hyperbolic_range_eV": 0.0, "absorption_of_a_small_sphere_in_water_um2_per_um3": {"400 to 700 nm": 52, "700 to 1350 nm": 1.6}, "mean_interband_ε2_from_800_to_2500_nm": 39}, "structure": {"cell": {"a": 9.654, "c": 14.141}, "sites": [["Sr", "6c", 0, 0, 0.3404], ["Ag", "6c", 0, 0, 0.0982], ["Ag", "9d", 0.5, 0, 0.5], ["Ag", "18f", 0.2977, 0, 0], ["Ag", "18h", 0.1668, 0.8332, 0.4866]], "relaxed_in": "r²SCAN", "starting_structure": "a calculated one from the Alexandria database"}, "ground_state": {"method": "r²SCAN", "program": "dft", "energy_above_hull_meV_per_atom": 6, "magnetic_order": "none"}, "notes_on_the_results": {"notes": ["The free electrons' plasma energy is 5.05 eV (4.8 across c and 5.5 along c). The plasmon is given for light polarised along c, where the crystal conducts best. With the transitions between bands, the lowest plasmon lies at 3.48 eV, where that polarisation's ε₁ rises through zero and ε₂, with the free electrons' part, is 1.7. By axis, the lowest plasmons are: 7.46 eV (a zero at 3.54 eV is too damped) across c and 3.48 eV along c.", "Up to 8 eV, the mean ε₂ of the transitions between bands has a local peak of 4.9 at 4.5 eV. For light polarised along c, the ε₂ of the transitions between bands is already over 1 at 0.3 eV, the lowest energy that is looked at, so no onset is given. But it falls under 1 higher up. Counting only energies below 5 eV, it stays there longest from 2.91 eV, and that stretch ends at 3.33 eV. It is over 1 at the plasmon, so no clear window, in which it would stay under 1, opens there.", "At 633 nm, depending on the polarisation, it reflects 86% across c and 93% along c, a contrast of 7 points.", "Between 0.5 and 5 eV, a small sphere of it in water absorbs with its most prominent peak at 3.06 eV, where its cross-section for each volume is 251 μm² per μm³ and ε is −3.4 + 0.97i. The sphere's plasmon needs ε₁ near −3.5 and a small ε₂.", "From 4.45 eV to 4.65 eV, ε₁ is negative for one polarisation and positive for another, and that is the widest of several such stretches. But to count as hyperbolic it has to be larger in size than ε₂ in both, and no such range is 0.05 eV wide. Within that stretch it comes nearest at 4.48 eV, where ε is 0.24 + 4.5i across c and −0.32 + 5.6i along c."]}, "run_times": {"this_property": ["r²SCAN single point with independent-particle optics (19 atoms, 175 k-points, 292 bands, k·p interpolation between the k-points): 4.8 min on 4 vCPUs (Intel Xeon)."]}}